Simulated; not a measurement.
{"formula": "CuGa2AsTe2", "space_group": "I-4m2", "property": "electric field gradients and quadrupole couplings", "method": {"name": "r²SCAN+rVV10", "program": "dft", "known_error": "In our tests on 74 crystals, 83 quadrupole couplings of various elements lay typically 10% from the measured ones, and within 25% four times in five, though small ones can be far off."}, "notes": ["The gradients are for atoms at rest. Vzz is the tensor's principal value of largest size. A coupling is the size of eQVzz/h, for the isotope's tabulated quadrupole moment Q (Stone, IAEA, INDC(NDS)-0833, 2021).", "Spin–orbit coupling is left out, which can move the gradients at and beside Te. In our tests it moved some heavy elements' by next to nothing, and Bi's in Bi₂Se₃ by over half.", "The remaining notes are on the crystal's structure and ground state.", "The ground state's two gaps alone don't show whether spin–orbit coupling has inverted the bands.", "r²SCAN+rVV10 puts Cu's and Ag's filled d levels too high, so such a compound's gap is typically 0.6 to 1.1 eV too narrow, and can close.", "With spin–orbit coupling a gap in r²SCAN+rVV10 is usually too narrow, unless the bands are inverted, so it needn't be nearer the real one than the gap without."], "structure": {"cell": {"a": 4.14, "c": 17.763}, "sites": [["Cu", "2a", 0, 0, 0], ["Ga", "4e", 0, 0, 0.3266], ["As", "2c", 0, 0.5, 0.25], ["Te", "4f", 0, 0.5, 0.582]], "relaxed_in": "r²SCAN+rVV10", "starting_structure": "a calculated one, made by putting other elements into a structure from the Materials Project or the Crystallography Open Database and relaxing it with the learned potential PET-OMat"}, "values": {"sites": {"Cu": {"Vzz_1e21_V_per_m2": -1.37, "asymmetry": 0.0, "Vzz_axis": "along c", "isotope": "63Cu", "quadrupole_coupling_size_MHz": 7.3, "highest_NQR_line_MHz": 3.65}, "Ga": {"Vzz_1e21_V_per_m2": -2.04, "asymmetry": 0.52, "isotope": "69Ga", "quadrupole_coupling_size_MHz": 8.42, "highest_NQR_line_MHz": 4.39}, "As": {"Vzz_1e21_V_per_m2": -2.13, "asymmetry": 0.0, "isotope": "75As", "quadrupole_coupling_size_MHz": 16.0, "highest_NQR_line_MHz": 8.02}, "Te": {"Vzz_1e21_V_per_m2": -31.2, "asymmetry": 0.48}}}, "ground_state": {"method": "r²SCAN+rVV10", "program": "dft", "energy_above_hull_meV_per_atom": 17, "magnetic_order": "none"}, "notes_on_the_results": {"notes": ["By Löwdin's projections, Cu's d orbitals hold 9.83 electrons, and dxy + dx²−y² − (dxz + dyz)/2 − dz² is −0.01, with z along the axis of Vzz. These counts move charge from anions to cations, so they compare only between sites with like neighbours, and to about 0.03 electron. A positive imbalance makes Vzz more positive, but uneven p orbitals, which aren't counted, often outweigh it."]}, "run_times": {"this_property": ["r²SCAN+rVV10 single point with electric field gradients (6 atoms, 243 k-points): 18 s on 4 vCPUs (AMD EPYC).", "r²SCAN+rVV10 single point (6 atoms, 243 k-points): 20 s on 4 vCPUs (AMD EPYC).", "Together these used 2.5 vCPU-minutes."]}}